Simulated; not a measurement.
{"formula": "CsGdCdSe3", "space_group": "Cmcm", "property": "relaxed structure and ground state", "method": {"name": "B3LYP", "program": "dft", "in_general": "The crystal is relaxed with density functional theory in a plane-wave PAW code, using B3LYP, a hybrid functional that was fitted to molecules, with a fifth of exact exchange, with spin. DFT starts from a learned potential's guess (PET-MAD or PET-OMat) where that lies near the starting structure, and from the starting structure too where the guess goes far. A few collinear magnetic orders are tried wherever a moment survives, and the relaxation keeps the starting symmetry unless such an order lowers it. All this is at 0 K, for perfectly ordered crystals, without zero-point energy, spin–orbit coupling, a Hubbard U or long-range dispersion forces. Here r²SCAN relaxes each crystal first and searches its magnetic orders. B3LYP then relaxes it again on a coarser k-mesh, and its energy is corrected to the usual mesh by the change that r²SCAN shows between the two. In HSE06, where we tested it, that leaves an error of about 2 meV per atom in an insulator, and up to 20 in a metal. Where both functionals give a crystal no moments and a gap of over 0.15 eV, and r²SCAN shows that the coarser mesh displaces its structure, that is corrected in the same way."}, "caution": "Some of these results are doubtful; see the notes after them.", "structure": {"cell": {"a": 4.4, "b": 16.596, "c": 11.502}, "sites": [["Cs", "4c", 0, 0.259, 0.25], ["Gd", "4a", 0, 0, 0], ["Cd", "4c", 0, 0.5401, 0.25], ["Se", "4c", 0, 0.9427, 0.25], ["Se", "8f", 0, 0.3845, 0.5493]], "relaxed_in": "B3LYP", "starting_structure": "a measured one from the Crystallography Open Database", "before_relaxation": {"space_group": "Cmcm", "cell": {"a": 4.278, "b": 15.832, "c": 11.155}, "sites": [["Cs", "4c", 0, 0.2577, 0.25], ["Gd", "4a", 0, 0, 0], ["Cd", "4c", 0, 0.5417, 0.25], ["Se", "4c", 0, 0.9404, 0.25], ["Se", "8f", 0, 0.3786, 0.5471]]}}, "values": {"volume_Å3_per_atom": 35.0, "density_g_per_cm3": 5.06, "formation_energy_eV_per_atom": -1.588, "band_gap_eV": 3.29, "magnetic_order": "antiferromagnetic", "net_spin_moment_μB_per_formula_unit": 0.0, "largest_atomic_spin_moment_μB": 7.0}, "measured": ["Measured at 153 K: a = 4.278 Å, b = 15.832 Å and c = 11.155 Å (Mitchell et al., Inorganic Chemistry, 2003; COD 4313792). The relaxed volume is 11.2% larger. In the measured cell, the relaxed fractional coordinates put every atom within 0.10 Å of its measured place."], "notes_on_the_results": {"notes": ["Relaxed CsGdCdSe₃: space group Cmcm, 12 atoms in the primitive cell, 35.00 Å³ per atom, 5.06 g/cm³", "Neighbours: Cs has 8 Se (2 at 3.76, 4 at 3.98 and 2 at 4.02 Å). Gd has 6 Se (4 at 2.97 and 2 at 3.03 Å) [GdSe₆ octahedron, angles 85 to 95°]. Cd has 4 Se (2 at 2.62 and 2 at 2.73 Å) [CdSe₄ tetrahedron, angles 106 to 123°]. Se1 has 2 Cd at 2.73 Å (107° apart), 2 Gd at 3.03 Å and 2 Cs at 3.76 Å. Se2 has 1 Cd at 2.62 Å, 2 Gd at 2.97 Å and 3 Cs (2 at 3.98 and 1 at 4.02 Å). The shortest Gd–Cd distance is 3.68 Å.", "Formation energy: −1.588 eV per atom, from bcc Cs (space group Im-3m), ferromagnetic hcp Gd (space group P6_3/mmc), hcp Cd (space group P6_3/mmc) and trigonal Se (space group P3_121).", "Magnetism: antiferromagnetic, with no net moment. Spins are opposed in all of the Gd–Gd pairs at 4.40 Å and in all at 5.75 Å. The spins form alternating (112) layers, 3.4 Å apart. The pairs that Se bridges at over 140° are Gd–Se–Gd at 5.75 Å (143°), all opposed. The moments within atomic spheres, whose radii are about 0.4 of each atom's shortest bond and so grow with it, are Gd ±7.00 μB. r²SCAN searched the magnetic orders from nine collinear starts, and its best with opposed spins was then relaxed in B3LYP, as were parallel spins. In B3LYP it lies 1.2 meV per Gd below them. In r²SCAN itself, the best order with opposed spins lies 2.1 meV per Gd below parallel spins.", "r²SCAN had relaxed the crystal to 32.55 Å³ per atom.", "Band gap (B3LYP): 3.29 eV on the run's own k-mesh. The search for edges between its points didn't find this state of the orbitals again, so the gap may be smaller."], "on_the_method": {"caveats": ["The search for edges between its points didn't find this state of the orbitals again, so the gap may be smaller."]}}, "run_times": {"this_calculation": ["r²SCAN single point, 15 runs (spin-polarised): from 12 s (12 atoms, 20 k-points, light settings) to 44 s (24 atoms, 10 k-points, light settings) on 4 vCPUs (AMD EPYC), summing to 6.1 min.", "r²SCAN single point, 5 runs (spin-polarised): from 12 s (12 atoms, 120 k-points) to 80 s (24 atoms, 72 k-points) on 16 vCPUs, summing to 2.6 min.", "r²SCAN relaxation (12 atoms, 24 k-points, spin-polarised, 5 steps): 12 s on 16 vCPUs (AMD EPYC).", "B3LYP single point (24 atoms, 8 k-points, spin-polarised): 48 s on 32 vCPUs (AMD EPYC).", "B3LYP single point (12 atoms, 16 k-points, spin-polarised): 43 s on 16 vCPUs (Intel Xeon).", "PBEsol+U single point, 2 runs (spin-polarised): 8 s (12 atoms, 10 k-points) and 13 s (24 atoms, 4 k-points) on 4 vCPUs (AMD EPYC).", "B3LYP single point (24 atoms, 8 k-points, spin-polarised): 6.4 min on 32 vCPUs (Intel Xeon).", "B3LYP single point (12 atoms, 16 k-points, spin-polarised): 1.8 min on 16 vCPUs (AMD EPYC).", "B3LYP relaxation (24 atoms, 8 k-points, spin-polarised, 6 steps): 2.2 min on 32 vCPUs (AMD EPYC).", "B3LYP relaxation (12 atoms, 16 k-points, spin-polarised, 6 steps): 1.7 min on 16 vCPUs (AMD EPYC).", "r²SCAN single point with band energies, 2 runs (24 atoms, 60 k-points, spin-polarised): 62 s (bands at 55 k-points) and 66 s (bands at 31 k-points) on 16 vCPUs (AMD EPYC).", "B3LYP single point with band energies (24 atoms, 8 k-points, bands at 3 k-points, spin-polarised): 73 s on 32 vCPUs (AMD EPYC).", "Together these used 8.6 vCPU-hours."]}}